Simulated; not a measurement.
{"formula": "Nd(ClO4)3", "space_group": "P6_3/m", "property": "band gap", "method": {"name": "HSE06, without phonons or spin–orbit coupling", "program": "our DFT code"}, "notes": ["HSE06's band edges were sought on its k-mesh, at points where the ground state's bands lie at or near their edges, and where its own levels pointed to a narrower gap. So a place that symmetry doesn't fix is usually taken from those bands, and is only rough.", "Real 4f levels can lie within the gap, and absorb light below it.", "Coordinates of k are in the reciprocal axes of the conventional cell.", "The remaining notes are on the crystal's structure and ground state.", "Nd is calculated as trivalent, with its 4f electrons held in the core, so their moment and levels are left out. Its PAW file is pslibrary's, regenerated with an added f projector that was set by agreement with VASP."], "caution": "The crystal's structure or ground state is in some doubt; see the notes after the results.", "values": {"band_gap_eV": 7.01, "gap_type": "indirect", "valence_top_at": "K", "conduction_bottom_at": "Γ", "least_direct_gap_eV": 7.08, "least_direct_gap_at": "near k = (0.08, 0.03, 0)"}, "structure": {"cell": {"a": 9.337, "c": 5.843}, "sites": [["Nd", "2c", "1/3", "2/3", 0.25], ["Cl", "6h", 0.3858, 0.0935, 0.25], ["O", "6h", 0.0253, 0.469, 0.25], ["O", "6h", 0.2122, 0.0165, 0.25], ["O", "12i", 0.1992, 0.7447, 0.5495]], "relaxed_in": "r²SCAN", "starting_structure": "a measured one from the Crystallography Open Database"}, "ground_state": {"method": "r²SCAN", "program": "our DFT code", "energy_above_hull_meV_per_atom": 106, "band_gap_eV": 5.76, "magnetic_order_without_4f_moments": "none"}, "notes_on_the_results": {"notes": ["The remaining notes are on the crystal's structure and ground state.", "Learned potentials relaxed some other structures of this formula and put them higher, and DFT didn't calculate them, so one may still be lower."], "on_the_method": {"known_error": "In our tests on 19 crystals other than halides to which it gave over 6 eV, HSE06 missed the measured gap, mostly an edge of absorption, by 0.65 eV on average, and was usually too narrow."}}, "run_times": {"this_property": ["Our DFT code, HSE06 single point with band energies (32 atoms, 16 k-points, bands at 3 k-points): 1.7 min on 16 vCPUs (AMD EPYC)."]}}